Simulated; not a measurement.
{"formula": "LaY4Al2", "space_group": "R-3m", "property": "plasma frequency and Fermi velocity", "method": {"name": "r²SCAN", "program": "The DFT code and BoltzTraP2 26.3.1", "known_error": "In our tests on 28 metals, its plasma frequencies missed the measured ones by 13% in the median and were mostly too high, most of all in the magnets Fe and FeSn, at 1.7 and 2.6 times the measured."}, "notes": ["BoltzTraP2 interpolated the bands from 2128 irreducible k-points. The sums over the Fermi surface are at 300 K, without spin–orbit coupling. The plasma frequency is Drude's, unscreened. All electrons are taken to have one mean free path λ, which isn't calculated. Correlations that make electrons heavier are left out."], "structure": {"cell": {"a": 5.396, "c": 23.697}, "sites": [["La", "3a", 0, 0, 0], ["Y", "6c", 0, 0, 0.1545], ["Y", "6c", 0, 0, 0.4182], ["Al", "6c", 0, 0, 0.2804]], "relaxed_in": "r²SCAN", "starting_structure": "a calculated one from the Alexandria database"}, "values": {"plasma_frequency_eV": 2.17, "rms_fermi_velocity_1e5_m_per_s": 2.59, "resistivity_times_mean_free_path_1e-16_ohm_m2": 29.0, "lowest_plasma_frequency_eV": 1.9, "highest_plasma_frequency_eV": 2.29, "resistivity_times_mean_free_path_along_best_axis_1e-16_ohm_m2": 26.2, "resistivity_times_mean_free_path_along_worst_axis_1e-16_ohm_m2": 36.6}, "ground_state": {"method": "r²SCAN", "program": "dft", "energy_above_hull_meV_per_atom": 64, "magnetic_order": "none"}, "notes_on_the_results": {"notes": ["The plasma frequency is 2.29 eV in the ab plane and 1.90 along c, with a root mean square of 2.17. On their own k-mesh, these sums have 0.76 states per eV and atom at the Fermi level.", "The resistivity times λ is 26.2 × 10⁻¹⁶ Ω m² in the ab plane and 36.6 along c, with a harmonic mean of 29.0."]}, "run_times": {"this_property": ["r²SCAN single point with band energies, 2 runs (7 atoms, 256 k-points): 15 s (bands at 48 k-points) and 16 s (bands at 132 k-points) on 4 vCPUs (AMD EPYC).", "r²SCAN single point with band energies, 7 runs (7 atoms, 256 k-points): from 8 s (bands at 290 k-points) to 17 s (bands at 2,128 k-points) on 16 vCPUs (AMD EPYC), summing to 78 s.", "BoltzTraP2, band interpolation and Boltzmann transport, 5 runs (7 atoms, 5 bands): from 2 s (48 irreducible k-points) to 23 s (2,128 irreducible k-points) on 4 vCPUs (Intel Xeon), summing to 34 s.", "Together these used 25 vCPU-minutes."]}}